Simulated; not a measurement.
{"material": "amorphous SiO₂/largely crystalline HfO₂ with an oxide layer of 75% Al and 25% Ag", "family": "dipole layers between amorphous silica and largely crystalline hafnia", "design": {"dopant": "Al", "codopant": "Ag", "share": 25}, "added_cations_1e14_per_cm2": {"Ag": 1.81, "Al": 5.44}, "method": "Learned potentials made this structure. NEP89 quenched the two films, and PET-MAD relaxed them, and then, with every mass set to 25 u, melted the middle of the stack at 5000 K, held it at 3200 K for 4.5 ps, cooled it to 1400 K in 9 ps and then to 100 K, and relaxed it. r²SCAN at 500 eV (PAW, Γ point, dipole correction) then relaxed it for up to 12 steps, towards 0.12 eV/Å. Atoms tagged 0 stayed where the potentials put them, and those tagged 2 moved as one body. The undoped stacks' and crystalline oxides' values were calculated beforehand in the DFT code, with the same PAW files. A threshold shift is the vacuum step of a blank, which is the same stack with a layer of HfO₂, less this stack's.", "check_against_measurements": "This method missed its check: for six elements, differences between mean shifts were 0.32 V off, where 0.25 was allowed and predicting no change gives 0.44. That supports a large change's direction, and not its size. The other quantities are unchecked. No measured shift was compared for Ag. Measured with Al alone, in other stacks: +40 mV for each 10¹⁴/cm² (Suarez-Segovia et al., IEEE Electron Device Letters), and +0.12 V for 0.56 nm of its oxide (Zheng et al., IEEE Transactions on Electron Devices, 2022).", "limits": "There is no silicon channel, gate metal or fixed charge, and the layer was put at the interface by hand. The potentials have no explicit long-range electrostatics. PET-MAD's energies favour large dipoles more than r²SCAN's do, so it probably exaggerates differences between layers. The slab's free faces can set its gap. The melt's height is fixed by an assumed volume for each oxide, which the added thickness mostly repeats.", "note": "This is one small glass. Its step scatters from glass to glass by 0.6 to 1.2 V, depending on the layer, so only the mean of many is a prediction. A state's shares are as the DFT code divides it among the atoms, and another division would give other shares.", "zero_of_the_shifts": "The blank only adds HfO₂ to HfO₂, which should shift nothing, yet its vacuum step lies 0.26 ± 0.05 V from that of the stack with no layer, for an unknown cause. So the zero of these shifts is unsure by about that much, and those from the blank were mostly more negative than the measured ones.", "threshold_shift_of_all_cells_V": {"mean": -0.353, "standard_error": 0.078, "cells": 125, "mean_from_the_stack_with_no_layer": -0.095}, "r2SCAN": {"vacuum_step_hafnia_less_silica_eV": -0.141, "slab_gap_eV": 3.752, "highest_filled_state_shares": {"Si": 0.0, "O": 0.68, "Hf": 0.03, "Al": 0.01, "Ag": 0.27}, "lowest_empty_state_shares": {"Si": 0.11, "O": 0.54, "Hf": 0.01, "Al": 0.02, "Ag": 0.32}, "threshold_shift_V": -1.385, "largest_force_left_eV_per_angstrom": 0.091, "dopants": {"Ag": {"effective_coordination_number": 3.35, "oxygen_bond_angstrom": 2.391, "share_of_its_oxygens_on_Si": 0.57, "share_of_its_oxygens_on_Hf": 0.43}, "Al": {"effective_coordination_number": 3.89, "oxygen_bond_angstrom": 1.758, "share_of_its_oxygens_on_Si": 0.43, "share_of_its_oxygens_on_Hf": 0.57}}, "Si_O_Si_bridges": 43, "oxygens_on_one_Si": 10, "O_O_bonds": 0}, "structure_from_the_learned_potentials": {"cell_angstrom": [10.5, 10.5, 29.0], "elements": "Si Si O O Si O Si O Si Si O O O O O O Si O O Si O O Si O O O O O Si O O O O Si O O Si Si O O Si O Si Si O O Si Si O O O O O O Si O O O O O O O Si O O Si O Si Si O O Si O O O Hf Hf O Hf Hf O Hf Hf O O O O O O Hf O O O O O O O O O Hf Hf O O O Hf Hf O O O Hf O O O O Hf O Hf O O Hf Hf O Hf Hf Hf Hf O O O O O Hf O Hf O O O O O Hf O O O Hf Al Al Al O O O O Al O O Ag Al O O O Ag O Al", "tags": "101011110001111000100001101100000001100111100011101010011100011000010001112212221112122122111221222121121112122221211122121121211122221121211122111111111111111111", "positions_angstrom": [[8.771, 1.244, 12.633], [3.743, 7.962, 6.43], [2.163, 0.619, 17.537], [6.683, 7.696, 8.326], [0.28, 6.777, 13.538], [1.227, 7.848, 9.756], [5.774, 8.258, 11.566], [2.713, 5.623, 9.5], [7.82, 4.75, 7.484], [2.595, 2.684, 7.76], [5.491, 1.182, 6.597], [1.185, 1.084, 11.077], [3.665, 5.459, 12.713], [8.232, 5.989, 15.508], [5.759, 9.69, 10.716], [7.615, 5.301, 9.002], [2.109, 6.927, 8.74], [10.08, 1.79, 8.596], [6.089, 6.916, 10.676], [6.416, 6.373, 9.21], [4.412, 10.348, 8.559], [3.906, 3.559, 8.079], [4.159, 0.345, 7.022], [9.777, 8.176, 13.442], [1.662, 7.113, 12.756], [9.396, 4.462, 7.32], [4.79, 3.068, 13.08], [4.02, 1.181, 10.73], [6.806, 7.455, 6.714], [1.114, 6.364, 7.608], [6.284, 1.548, 9.093], [2.072, 2.208, 9.196], [2.573, 7.153, 5.578], [4.028, 4.717, 9.2], [5.128, 5.672, 8.547], [9.246, 1.884, 11.126], [10.227, 8.497, 9.766], [6.64, 1.864, 7.528], [7.368, 5.939, 6.458], [2.583, 3.15, 11.728], [5.377, 3.662, 16.396], [8.715, 9.024, 15.939], [8.673, 8.62, 12.279], [9.496, 8.738, 6.786], [3.752, 9.564, 6.13], [1.523, 3.654, 7.086], [2.537, 1.885, 10.72], [10.325, 1.147, 10.127], [4.623, 4.171, 10.605], [0.493, 5.216, 5.39], [7.262, 1.668, 12.909], [6.892, 3.44, 7.251], [4.593, 4.994, 16.012], [9.544, 8.254, 8.347], [1.056, 6.641, 6.016], [9.278, 7.898, 10.944], [8.822, 10.184, 12.254], [10.152, 10.08, 9.888], [3.296, 7.754, 7.995], [2.926, 1.389, 6.869], [8.011, 1.134, 7.13], [4.233, 2.44, 16.599], [3.934, 3.998, 12.099], [10.473, 7.84, 5.833], [5.292, 7.533, 6.098], [9.605, 1.288, 7.102], [10.063, 10.273, 6.72], [5.194, 0.456, 9.832], [0.107, 3.94, 6.382], [7.954, 8.522, 6.244], [10.096, 2.412, 5.994], [3.277, 6.99, 13.107], [1.156, 9.501, 15.382], [6.076, 9.325, 20.049], [1.962, 4.03, 21.792], [8.682, 0.529, 23.174], [4.545, 3.965, 19.522], [4.681, 7.534, 21.599], [3.435, 0.531, 23.184], [6.096, 2.28, 22.074], [0.932, 2.065, 19.654], [2.509, 9.114, 16.704], [7.502, 7.617, 16.54], [9.933, 4.033, 21.588], [6.128, 2.515, 20.032], [9.932, 0.532, 21.592], [4.731, 2.284, 23.55], [5.965, 7.526, 15.398], [4.681, 0.535, 21.596], [0.849, 5.781, 22.074], [1.184, 4.784, 16.979], [6.28, 7.509, 18.113], [9.114, 6.82, 17.881], [9.93, 7.532, 21.589], [1.962, 7.533, 21.794], [3.807, 1.805, 19.224], [9.98, 2.284, 23.548], [7.54, 9.282, 23.598], [7.539, 5.777, 23.603], [4.669, 0.658, 17.638], [6.096, 9.281, 22.076], [9.204, 4.102, 18.324], [2.938, 4.039, 18.374], [2.289, 2.281, 23.61], [10.245, 7.865, 19.287], [7.561, 0.149, 19.497], [0.836, 6.093, 19.81], [2.29, 9.282, 23.609], [0.043, 2.178, 16.986], [3.434, 7.531, 23.186], [7.211, 0.531, 21.782], [4.681, 4.038, 21.598], [1.961, 0.531, 21.796], [1.042, 9.385, 19.984], [0.848, 2.281, 22.078], [8.558, 1.96, 19.454], [4.831, 7.814, 19.274], [3.702, 9.535, 18.741], [9.98, 9.277, 23.548], [8.685, 7.527, 23.175], [7.515, 3.865, 19.478], [7.538, 2.278, 23.597], [2.273, 0.497, 19.586], [2.196, 6.0, 18.33], [0.848, 9.28, 22.077], [9.781, 5.296, 16.736], [7.212, 4.031, 21.784], [1.17, 7.831, 17.82], [3.807, 6.006, 19.575], [9.558, 3.925, 15.17], [7.208, 7.529, 21.79], [3.434, 4.031, 23.185], [9.98, 5.778, 23.545], [8.684, 4.028, 23.173], [3.334, 7.283, 14.677], [4.117, 10.112, 16.034], [4.731, 5.782, 23.56], [8.871, 9.314, 19.142], [2.288, 5.782, 23.605], [2.092, 2.713, 17.025], [6.251, 5.359, 19.979], [1.733, 2.587, 15.105], [4.733, 9.284, 23.555], [6.094, 5.779, 22.082], [10.462, 2.416, 15.145], [6.455, 3.024, 13.627], [4.523, 6.729, 15.842], [6.026, 3.848, 17.921], [9.788, 1.535, 13.828], [7.11, 8.268, 12.52], [6.572, 0.448, 17.835], [10.009, 2.475, 18.641], [4.326, 7.991, 12.282], [9.877, 5.596, 12.997], [7.998, 3.985, 10.959], [10.202, 8.622, 15.239], [0.29, 6.856, 15.183], [6.451, 3.102, 15.369], [7.366, 4.4, 13.066], [3.528, 1.29, 14.327], [3.618, 7.314, 17.309], [8.616, 4.979, 14.081]]}, "structure_after_r2SCAN": {"cell_angstrom": [10.5, 10.5, 29.0], "elements": "Si Si O O Si O Si O Si Si O O O O O O Si O O Si O O Si O O O O O Si O O O O Si O O Si Si O O Si O Si Si O O Si Si O O O O O O Si O O O O O O O Si O O Si O Si Si O O Si O O O Hf Hf O Hf Hf O Hf Hf O O O O O O Hf O O O O O O O O O Hf Hf O O O Hf Hf O O O Hf O O O O Hf O Hf O O Hf Hf O Hf Hf Hf Hf O O O O O Hf O Hf O O O O O Hf O O O Hf Al Al Al O O O O Al O O Ag Al O O O Ag O Al", "tags": "101011110001111000100001101100000001100111100011101010011100011000010001112212221112122122111221222121121112122221211122121121211122221121211122111111111111111111", "positions_angstrom": [[8.883, 1.34, 12.603], [3.743, 7.962, 6.43], [2.455, 0.783, 17.375], [6.683, 7.696, 8.326], [0.408, 6.895, 13.437], [1.244, 7.862, 9.742], [5.868, 8.296, 11.542], [2.708, 5.617, 9.493], [7.82, 4.75, 7.484], [2.595, 2.684, 7.76], [5.491, 1.182, 6.597], [1.247, 1.073, 11.087], [3.714, 5.508, 12.67], [8.431, 6.107, 15.41], [5.829, 9.712, 10.677], [7.615, 5.301, 9.002], [2.109, 6.927, 8.74], [10.08, 1.79, 8.596], [6.158, 6.931, 10.679], [6.416, 6.373, 9.21], [4.412, 10.348, 8.559], [3.906, 3.559, 8.079], [4.159, 0.345, 7.022], [9.926, 8.296, 13.353], [1.792, 7.229, 12.668], [9.396, 4.462, 7.32], [4.911, 3.158, 13.046], [4.053, 1.191, 10.722], [6.806, 7.455, 6.714], [1.114, 6.364, 7.608], [6.284, 1.548, 9.093], [2.072, 2.208, 9.196], [2.573, 7.153, 5.578], [4.028, 4.717, 9.2], [5.128, 5.672, 8.547], [9.363, 1.962, 11.097], [10.256, 8.526, 9.745], [6.64, 1.864, 7.528], [7.368, 5.939, 6.458], [2.642, 3.173, 11.722], [5.623, 3.845, 16.255], [8.961, 9.198, 15.804], [8.753, 8.714, 12.257], [9.496, 8.738, 6.786], [3.752, 9.564, 6.13], [1.523, 3.654, 7.086], [2.578, 1.897, 10.727], [10.402, 1.166, 10.114], [4.654, 4.185, 10.585], [0.493, 5.216, 5.39], [7.381, 1.786, 12.845], [6.892, 3.44, 7.251], [4.853, 5.182, 15.857], [9.544, 8.254, 8.347], [1.056, 6.641, 6.016], [9.299, 7.959, 10.918], [8.891, 10.278, 12.214], [10.235, 10.107, 9.839], [3.296, 7.754, 7.995], [2.926, 1.389, 6.869], [8.011, 1.134, 7.13], [4.49, 2.614, 16.424], [3.991, 4.037, 12.087], [10.473, 7.84, 5.833], [5.292, 7.533, 6.098], [9.605, 1.288, 7.102], [10.063, 10.273, 6.72], [5.215, 0.462, 9.822], [0.107, 3.94, 6.382], [7.954, 8.522, 6.244], [10.096, 2.412, 5.994], [3.382, 7.054, 13.055], [1.412, 9.665, 15.216], [6.39, 9.494, 19.864], [2.287, 4.198, 21.61], [9.007, 0.697, 22.992], [4.825, 4.13, 19.352], [5.005, 7.703, 21.416], [3.76, 0.699, 23.001], [6.421, 2.449, 21.891], [1.244, 2.242, 19.476], [2.762, 9.298, 16.56], [7.759, 7.774, 16.392], [10.258, 4.201, 21.405], [6.435, 2.675, 19.851], [10.257, 0.7, 21.409], [5.056, 2.452, 23.368], [6.21, 7.721, 15.249], [5.006, 0.703, 21.413], [1.174, 5.949, 21.891], [1.465, 4.96, 16.797], [6.574, 7.635, 17.973], [9.403, 7.002, 17.72], [10.255, 7.7, 21.406], [2.286, 7.701, 21.611], [4.109, 1.994, 19.042], [10.304, 2.452, 23.366], [7.864, 9.45, 23.415], [7.864, 5.945, 23.42], [4.963, 0.828, 17.46], [6.421, 9.449, 21.893], [9.506, 4.272, 18.188], [3.22, 4.214, 18.198], [2.614, 2.449, 23.427], [10.542, 8.041, 19.12], [7.85, 0.331, 19.322], [1.141, 6.268, 19.626], [2.615, 9.45, 23.426], [0.306, 2.316, 16.856], [3.759, 7.699, 23.003], [7.536, 0.699, 21.6], [5.006, 4.207, 21.416], [2.286, 0.699, 21.613], [1.368, 9.545, 19.797], [1.173, 2.449, 21.895], [8.852, 2.133, 19.303], [5.128, 7.98, 19.119], [4.016, 9.739, 18.592], [10.305, 9.445, 23.366], [9.01, 7.696, 22.992], [7.806, 4.04, 19.327], [7.863, 2.447, 23.414], [2.597, 0.664, 19.433], [2.496, 6.166, 18.155], [1.172, 9.448, 21.894], [10.057, 5.462, 16.596], [7.536, 4.199, 21.601], [1.449, 8.004, 17.633], [4.099, 6.165, 19.411], [9.793, 4.062, 15.052], [7.533, 7.697, 21.608], [3.759, 4.199, 23.002], [10.305, 5.946, 23.363], [9.009, 4.196, 22.99], [3.501, 7.38, 14.61], [4.401, 10.246, 15.883], [5.056, 5.95, 23.377], [9.175, 9.502, 18.996], [2.613, 5.95, 23.422], [2.358, 2.886, 16.865], [6.564, 5.542, 19.81], [1.949, 2.738, 14.951], [5.058, 9.452, 23.372], [6.419, 5.947, 21.899], [10.681, 2.543, 15.036], [6.6, 3.169, 13.518], [4.785, 6.915, 15.715], [6.276, 4.036, 17.766], [9.928, 1.635, 13.772], [7.198, 8.344, 12.494], [6.861, 0.626, 17.653], [10.299, 2.648, 18.506], [4.413, 8.042, 12.218], [10.01, 5.711, 12.898], [8.411, 4.176, 10.956], [10.453, 8.79, 15.13], [0.482, 7.002, 15.073], [6.719, 3.295, 15.246], [7.52, 4.54, 12.959], [3.672, 1.298, 14.235], [3.921, 7.516, 17.191], [8.769, 5.071, 14.008]]}, "run_times": ["melt and quench of 2 cells with the learned potential PET-MAD, 64 runs (162 atoms): 2,179 to 6,500 s each on 4 vCPUs (AMD EPYC, Intel Xeon).", "r²SCAN relaxation, 127 runs (162 atoms): 92 to 948 s each on 16 vCPUs (AMD EPYC, Intel Xeon).", "HSE06 single point, 4 runs (162 atoms): 328 to 1,134 s each on 16 vCPUs (AMD EPYC, Intel Xeon)."]}